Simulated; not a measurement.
{"formula": "CsTbSe4", "space_group": "P4/nbm", "property": "refractive index and optical absorption", "method": {"name": "r²SCAN+rVV10 by independent particles, moved to HSE06's gap, without excitons, local fields, phonons or spin–orbit coupling", "program": "our DFT code", "known_error": "We have no test with 4f electrons held in the core, and in our tests on 54 other crystals with direct gaps over 1.2 eV, it missed the refractive index measured below the gap by 3% on average."}, "notes": ["Local fields, which are strong in a molecule or a molecular ion, would lower the index most along its bonds, and can halve the birefringence. The 4f electrons of Tb are held in the core, so every transition from or to them is missing, and the real crystal can absorb light below these onsets.", "The onsets share the error of HSE06's gap. In our tests on six semiconductors with 4f electrons in the core, HSE06's gap was narrower than the measured one, mostly an edge of absorption, by 0.35 eV on average and by up to 0.6.", "The remaining notes are on the crystal's structure and ground state.", "Tb is calculated as trivalent, with its 4f electrons held in the core, so their moment and levels are left out. Its PAW file is pslibrary's, regenerated with an added f projector that was set by agreement with VASP."], "caution": "The crystal's structure or ground state is in some doubt; see the notes after the results.", "structure": {"origin_choice": 2, "cell": {"a": 6.273, "c": 8.912}, "sites": [["Cs", "2a", 0.25, 0.25, 0], ["Tb", "2b", 0.25, 0.25, 0.5], ["Se", "8m", 0.1147, 0.8853, 0.3087]], "relaxed_in": "r²SCAN+rVV10", "starting_structure": "a calculated one from the Alexandria database"}, "values": {"refractive_index_at_long_wavelengths": 2.57, "electronic_permittivity": 6.58, "refractive_index_at_589_nm": 2.84, "refractive_index_at_589_nm_by_polarisation": {"across c": 3.05, "along c": 2.37}, "birefringence_at_long_wavelengths": 0.486, "birefringence_at_589_nm": 0.682, "abbe_number": null, "onset_of_direct_absorption_at_1_per_μm_eV": 2.41, "onset_above_band_gap_eV": 1.16, "onset_of_direct_absorption_at_10_per_μm_eV": 2.71, "direct_absorption_at_589_nm_per_μm": 0, "efficiency_of_an_ideal_solar_cell_0.5_μm_thick_by_direct_absorption_percent": 6.4}, "ground_state": {"method": "r²SCAN+rVV10", "program": "our DFT code", "energy_above_hull_meV_per_atom": 0, "magnetic_order_without_4f_moments": "none"}, "notes_on_the_results": {"notes": ["Every transition is moved up by 0.51 eV, which makes the least direct gap 1.94 eV, as in HSE06. The band gap in HSE06 is 1.25 eV, and without phonons nothing is absorbed between the two.", "The transition across r²SCAN+rVV10's least direct gap, at Γ, is forbidden or nearly so: its Kane energy 2|p|²/m is under 0.01 eV. The first transition at that point whose mean Kane energy is 1 eV or more lies 2.47 eV higher.", "Direct absorption that is under 1 per μm, but can still matter in a thick piece, begins at the least direct gap of 1.94 eV.", "Some polarisation reaches 1 per μm at 2.37 eV, and at 2.59 eV all of them do, a spread of 0.22 eV. By axis, it is first reached at 2.37 eV across c and 2.59 eV along c.", "Up to 9 eV, the mean ε₂, smoothed by 0.1 eV, has peaks of 4.0 at 3.2 eV, 10 at 4.3 eV and 6.8 at 6.5 eV.", "The mean index rises by 0.3678 from 656 to 486 nm, for an Abbe number of 5.0, which doesn't count, since the crystal absorbs at or near those wavelengths.", "Sunlight (AM1.5G) offers 37.6 mA/cm² above the band gap of 1.25 eV, of which a film 500 nm thick on a mirror, with no reflection at its front, absorbs 7.6 by direct transitions. With only the radiative loss of a perfect absorber with that gap, a film's efficiency would be 6.4%. With so indirect a gap a real film also absorbs with a phonon's help, as silicon does, and could be far more efficient.", "The remaining notes are on the crystal's structure and ground state.", "At its size, the gap in r²SCAN+rVV10 is typically 20 to 40% too narrow, by our tests, and can be under half the real one."]}, "run_times": {"this_property": ["Our DFT code, HSE06 single point with band energies (12 atoms, 75 k-points, bands at 5 k-points): 2.3 min on 16 vCPUs (AMD EPYC).", "Our DFT code, r²SCAN+rVV10 single point with independent-particle optics (12 atoms, 96 k-points, 48-point k-mesh for the optics, 156 bands, k·p interpolation between the k-points): 2.1 min on 4 vCPUs (Intel Xeon).", "Our DFT code, r²SCAN+rVV10 single point with independent-particle optics (12 atoms, 96 k-points, 1 k-point for the optics, 30 empty bands): 46 s on 4 vCPUs (Intel Xeon).", "Together these used 49 vCPU-minutes."]}}